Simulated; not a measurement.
{"formula": "Y6GaSb2", "space_group": "P-62m", "property": "a calculation that gave no result", "of": {"calculation": "magnetocrystalline anisotropy", "settings": {"functional": "r2SCAN", "self-consistent": false}}, "method": {"name": "magnetocrystalline anisotropy, for the crystal as relaxed in r²SCAN+rVV10", "program": "dft"}, "notes": ["The remaining notes are on the crystal's structure and ground state.", "r²SCAN+rVV10 can give a metal moments that are too large, or that the real one lacks, and can choose the wrong order."], "structure": {"cell": {"a": 8.138, "c": 4.34}, "sites": [["Y", "3f", 0.408, 0, 0], ["Y", "3g", 0.7565, 0, 0.5], ["Ga", "1a", 0, 0, 0], ["Sb", "2d", "1/3", "2/3", 0.5]], "relaxed_in": "r²SCAN+rVV10", "starting_structure": "a calculated one from the Alexandria database"}, "ground_state": {"method": "r²SCAN+rVV10", "program": "dft", "energy_above_hull_meV_per_atom": 0, "magnetic_order": "ferromagnetic"}, "notes_on_the_results": {"notes": ["The anisotropy is not settled, since the spins' response to spin–orbit coupling could not be solved."]}, "run_times": {"this_calculation": ["r²SCAN single point with force-theorem magnetic anisotropy, stopped by an error (9 atoms, 225 k-points, spin-polarised): 53 s on 16 vCPUs (AMD EPYC)."]}}